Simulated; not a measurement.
{"formula": "TiRuP", "space_group": "P-62m", "property": "vacancy", "of": {"defect": "Ti vacancy", "charge": 0}, "method": {"name": "r²SCAN supercell, relaxed in a fixed cell", "program": "dft", "known_error": "In 25 pure metals the vacancy's energy was 0.3 eV from the measured one on average and up to 1.1 eV off; no alloy or metallic compound was checked, and of magnetic compounds only two oxides, whose O vacancies were 0.3 and 0.9 eV too high."}, "notes": ["It is in a supercell of 54 atoms that repeats every 9.6 Å.", "In the compound the chemical potential of Ti is at most its element's, and wherever it is lower, the vacancy costs less by as much.", "The remaining notes are on the crystal's structure and ground state.", "A real form can lie above another if it is made at high pressure or temperature. DFT can also misrank two forms, as r²SCAN puts rutile above anatase, and hcp Co above bcc."], "caution": "The crystal's structure or ground state is in some doubt; see the notes after the results.", "structure": {"cell": {"a": 6.223, "c": 3.663}, "sites": [["Ti", "3f", 0.4173, 0, 0], ["Ru", "3g", 0.7489, 0, 0.5], ["P", "1a", 0, 0, 0], ["P", "2d", "1/3", "2/3", 0.5]], "relaxed_in": "r²SCAN", "starting_structure": "a calculated one from the Materials Project"}, "values": {"formation_energy_with_its_atom_put_in_its_element_eV": 2.46, "the_same_with_no_atom_moved_eV": 2.88, "element_as": "ω-Ti (space group P6/mmm, lower in r²SCAN than its usual form)", "change_of_net_moment_muB": 0.0}, "ground_state": {"method": "r²SCAN", "program": "dft", "energy_above_hull_meV_per_atom": 12, "magnetic_order": "none"}, "notes_on_the_results": {"notes": ["Relaxing moves the nearest atoms: 5 P by up to 0.36 Å inwards; 6 Ru by between 0.08 Å inwards and 0.16 Å outwards. The distances that shorten by 0.4 Å or more, to under 3.6 Å, are 2 Ru–Ru from 3.66 to 3.07 Å, 1 Ru–Ru from 3.66 to 3.18 Å, 1 P–Ti from 3.63 to 3.15 Å and 1 P–P from 4.03 to 3.59 Å.", "The vacancy is set against the supercell relaxed without it, which lies 0.18 eV under the undistorted crystal. A learned potential (PET-OMat) gave DFT its first guess. It also pushed the atoms around this vacancy to look for other minima, and the lowest that it reached in that way led DFT to the form that counts. Such a search can miss a still lower one. Also relaxed: the same site from its first guess, 0.15 eV higher (its largest move is P's 0.40 Å and its shortest new contact is Ru–Ru at 3.05 Å). That comparison is only on the relaxation's coarser k-points.", "The remaining notes are on the crystal's structure and ground state.", "The crystal lies 12 meV per atom above another structure of this formula, one built by analogy with a form of TiFeP, in space group Pnma."]}, "run_times": {"this_property": ["The learned potential PET-OMat, relaxations of a supercell with a vacancy (53 atoms, 1 defect position): 45 s on 16 vCPUs (AMD EPYC).", "r²SCAN relaxation in a fixed cell, 4 runs (3×3×3 k-mesh): from 71 s (54 atoms, 6 steps) to 1.7 min (53 atoms, 7 steps) on 16 vCPUs (AMD EPYC), summing to 5.2 min.", "r²SCAN single point, 9 runs: from 28 s (53 atoms, 3×3×3 k-mesh) to 4.5 min (53 atoms, 243 k-points) on 16 vCPUs (AMD EPYC), summing to 15 min.", "r²SCAN single point, 2 runs (9 atoms): 9 s (162 k-points) and 23 s (1,458 k-points) on 4 vCPUs (AMD EPYC).", "Together these used 5.7 vCPU-hours.", "Its runs, timed or not, include those on the perfect crystal, but not any shared ones behind its element's energy."]}}